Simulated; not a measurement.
{"series": "A film of wurtzite Al₀.₆₇Sc₀.₃₃N (0001), 10 cation planes thick, at the polar bulk's lattice, between two like electrodes", "what_changes": "both electrodes", "about": "These values are gathered from the members' own records, and the series may have further members that aren't given here. A pair of members is compared in the methods that have both. The methods disagree on it if two put it in opposite orders, each by more than any stated margin, and it's otherwise too close to tell if one is within that margin. Signs are counted likewise. A percentage is null where the mean size is within the margin. Agreement between methods doesn't show that they're right.", "quantities": [{"quantity": "the electron barrier at the top electrode, with the polarisation pointing towards it, with HSE06's band edges, in eV", "methods_and_checks": ["Each is a shorted, periodic stack at 0 K, relaxed in r²SCAN+rVV10 in VASP from one domain, with interfaces that the learned potential PET-MAD proposed. The other methods are single points on that structure. The electrodes are strained onto the film, by amounts and in cells that can differ between members. An alloy is one ordered arrangement. A stack with an electrode of pure Fe, Co or Ni has collinear spin, and any other has no spin, even if it's magnetic. A barrier is the distance from the Fermi level to the film's band edge, extrapolated to its outermost cations along the straight line of the electrostatic potential at its middle's atoms, whose slope is the field. In a polar (001) fluorite that line is fitted with a tail from each face, which falls to 31% a plane, so its field is the one that the middle would have without the faces' distortions. The values with HSE06's edges are r²SCAN+rVV10's, moved by HSE06's shift of the edge in the film's bulk, so for one bulk their changes are r²SCAN+rVV10's own. These ideal interfaces miss our marks against measured ones, which are rough, oxidised and full of defects. Our 52 barriers with HSE06's edges are a mean of 0.6 eV (28%) off, counting three that we couldn't calculate as wholly wrong, and their changes between electrodes 0.47 eV (94%), with 71% of signs right. In GaN the Fermi level always came out too near the valence band, by up to 1.2 eV. In our own tests, HSE06 in the whole stack differed from its edges alone by a mean of 0.15 eV, and by up to 0.7 (25%). An electrode twice as thick moved two stacks' barriers by up to 0.07 eV (3%), and Quantum ESPRESSO matched VASP's PBEsol barriers to a mean of 0.01 eV (under 1%). Faces of nearly the same energy can have very different barriers, and the search can miss a lower one. Between HfO₂, Hf₀.₅Zr₀.₅O₂ and ZrO₂ on one electrode, beyond the usual shift between those films, 30% of the barriers differed by over 0.25 eV (14% of their mean), and the worst by 2.5 eV, which can reverse the change on switching. So such a difference may come from the face that was found, and not from the film or electrode."], "members": [{"member": "Al(111)", "note": "Its cell has 28 Å², with an electrode strained by up to 1%. It has doubts on a distorted electrode.", "HSE06's edges on r²SCAN+rVV10's line-up": 1.46}, {"member": "Mo(110)", "note": "Its cell has 83 Å², with an electrode strained by up to 4%.", "HSE06's edges on r²SCAN+rVV10's line-up": 1.77}, {"member": "Pt(111)", "note": "Its cell has 28 Å², with an electrode strained by up to 2%.", "HSE06's edges on r²SCAN+rVV10's line-up": 2.54}, {"member": "Ru(0001)", "note": "Its cell has 83 Å², with an electrode strained by up to 1%.", "HSE06's edges on r²SCAN+rVV10's line-up": 2.09}, {"member": "Ti-ended TiN(111)", "note": "Its cell has 28 Å², with an electrode strained by up to 6%.", "HSE06's edges on r²SCAN+rVV10's line-up": 2.13}, {"member": "W(110)", "note": "Its cell has 83 Å², with an electrode strained by up to 5%.", "HSE06's edges on r²SCAN+rVV10's line-up": 1.83}]}, {"quantity": "the electron barrier at the top electrode, with the polarisation pointing towards it, in eV", "methods_and_checks": ["Each is a shorted, periodic stack at 0 K, relaxed in r²SCAN+rVV10 in VASP from one domain, with interfaces that the learned potential PET-MAD proposed. The other methods are single points on that structure. The electrodes are strained onto the film, by amounts and in cells that can differ between members. An alloy is one ordered arrangement. A stack with an electrode of pure Fe, Co or Ni has collinear spin, and any other has no spin, even if it's magnetic. A barrier is the distance from the Fermi level to the film's band edge, extrapolated to its outermost cations along the straight line of the electrostatic potential at its middle's atoms, whose slope is the field. In a polar (001) fluorite that line is fitted with a tail from each face, which falls to 31% a plane, so its field is the one that the middle would have without the faces' distortions. These ideal interfaces miss our marks against measured ones, which are rough, oxidised and full of defects. Our 52 barriers with HSE06's edges are a mean of 0.6 eV (28%) off, counting three that we couldn't calculate as wholly wrong, and their changes between electrodes 0.47 eV (94%), with 71% of signs right. In GaN the Fermi level always came out too near the valence band, by up to 1.2 eV. In our own tests, HSE06 in the whole stack differed from its edges alone by a mean of 0.15 eV, and by up to 0.7 (25%). An electrode twice as thick moved two stacks' barriers by up to 0.07 eV (3%), and Quantum ESPRESSO matched VASP's PBEsol barriers to a mean of 0.01 eV (under 1%). Faces of nearly the same energy can have very different barriers, and the search can miss a lower one. Between HfO₂, Hf₀.₅Zr₀.₅O₂ and ZrO₂ on one electrode, beyond the usual shift between those films, 30% of the barriers differed by over 0.25 eV (14% of their mean), and the worst by 2.5 eV, which can reverse the change on switching. So such a difference may come from the face that was found, and not from the film or electrode."], "members": [{"member": "Al(111)", "note": "Its cell has 28 Å², with an electrode strained by up to 1%. It has doubts on a distorted electrode.", "r²SCAN+rVV10": 1.12, "PBEsol": 0.85, "LDA": 0.79, "RPBE": 0.98, "TASK": 1.47}, {"member": "Mo(110)", "note": "Its cell has 83 Å², with an electrode strained by up to 4%.", "r²SCAN+rVV10": 1.43, "PBEsol": 1.17, "LDA": 1.12, "RPBE": 1.27, "TASK": 1.79}, {"member": "Pt(111)", "note": "Its cell has 28 Å², with an electrode strained by up to 2%.", "r²SCAN+rVV10": 2.2, "PBEsol": 1.86, "LDA": 1.81, "RPBE": 1.96, "TASK": 2.71}, {"member": "Ru(0001)", "note": "Its cell has 83 Å², with an electrode strained by up to 1%.", "r²SCAN+rVV10": 1.75, "PBEsol": 1.47, "LDA": 1.41, "RPBE": 1.57, "TASK": 2.15}, {"member": "Ti-ended TiN(111)", "note": "Its cell has 28 Å², with an electrode strained by up to 6%.", "r²SCAN+rVV10": 1.79, "PBEsol": 1.5, "LDA": 1.45, "RPBE": 1.62, "TASK": 2.13}, {"member": "W(110)", "note": "Its cell has 83 Å², with an electrode strained by up to 5%.", "r²SCAN+rVV10": 1.49, "PBEsol": 1.22, "LDA": 1.17, "RPBE": 1.33, "TASK": 1.86}], "agreement": {"margin": 0.05, "all methods": {"on_each_member's_sign": {"agree": 6, "disagree": 0}, "on_each_pair's_order": {"agree": 13, "disagree": 0, "too_close_to_tell": 2}}, "PBEsol against r²SCAN+rVV10": {"on_each_member's_sign": {"agree": 6, "disagree": 0}, "on_each_pair's_order": {"agree": 13, "disagree": 0, "too_close_to_tell": 2}, "mean_difference": -0.285, "mean_absolute_difference_as_percent_of_the_mean_size": 17.5, "mean_absolute_difference_in_changes_between_members_as_percent_of_their_mean_size": 7.0}, "LDA against r²SCAN+rVV10": {"on_each_member's_sign": {"agree": 6, "disagree": 0}, "on_each_pair's_order": {"agree": 13, "disagree": 0, "too_close_to_tell": 2}, "mean_difference": -0.338, "mean_absolute_difference_as_percent_of_the_mean_size": 20.8, "mean_absolute_difference_in_changes_between_members_as_percent_of_their_mean_size": 7.0}, "RPBE against r²SCAN+rVV10": {"on_each_member's_sign": {"agree": 6, "disagree": 0}, "on_each_pair's_order": {"agree": 14, "disagree": 0, "too_close_to_tell": 1}, "mean_difference": -0.175, "mean_absolute_difference_as_percent_of_the_mean_size": 10.7, "mean_absolute_difference_in_changes_between_members_as_percent_of_their_mean_size": 8.5}, "TASK against r²SCAN+rVV10": {"on_each_member's_sign": {"agree": 6, "disagree": 0}, "on_each_pair's_order": {"agree": 14, "disagree": 0, "too_close_to_tell": 1}, "mean_difference": 0.388, "mean_absolute_difference_as_percent_of_the_mean_size": 23.8, "mean_absolute_difference_in_changes_between_members_as_percent_of_their_mean_size": 15.0}}}, {"quantity": "the electron barrier at the top electrode, with the polarisation pointing away from it, with HSE06's band edges, in eV", "methods_and_checks": ["Each is a shorted, periodic stack at 0 K, relaxed in r²SCAN+rVV10 in VASP from one domain, with interfaces that the learned potential PET-MAD proposed. The other methods are single points on that structure. The electrodes are strained onto the film, by amounts and in cells that can differ between members. An alloy is one ordered arrangement. A stack with an electrode of pure Fe, Co or Ni has collinear spin, and any other has no spin, even if it's magnetic. A barrier is the distance from the Fermi level to the film's band edge, extrapolated to its outermost cations along the straight line of the electrostatic potential at its middle's atoms, whose slope is the field. In a polar (001) fluorite that line is fitted with a tail from each face, which falls to 31% a plane, so its field is the one that the middle would have without the faces' distortions. The values with HSE06's edges are r²SCAN+rVV10's, moved by HSE06's shift of the edge in the film's bulk, so for one bulk their changes are r²SCAN+rVV10's own. These ideal interfaces miss our marks against measured ones, which are rough, oxidised and full of defects. Our 52 barriers with HSE06's edges are a mean of 0.6 eV (28%) off, counting three that we couldn't calculate as wholly wrong, and their changes between electrodes 0.47 eV (94%), with 71% of signs right. In GaN the Fermi level always came out too near the valence band, by up to 1.2 eV. In our own tests, HSE06 in the whole stack differed from its edges alone by a mean of 0.15 eV, and by up to 0.7 (25%). An electrode twice as thick moved two stacks' barriers by up to 0.07 eV (3%), and Quantum ESPRESSO matched VASP's PBEsol barriers to a mean of 0.01 eV (under 1%). Faces of nearly the same energy can have very different barriers, and the search can miss a lower one. Between HfO₂, Hf₀.₅Zr₀.₅O₂ and ZrO₂ on one electrode, beyond the usual shift between those films, 30% of the barriers differed by over 0.25 eV (14% of their mean), and the worst by 2.5 eV, which can reverse the change on switching. So such a difference may come from the face that was found, and not from the film or electrode."], "members": [{"member": "Al(111)", "note": "Its cell has 28 Å², with an electrode strained by up to 1%. It has doubts on a distorted electrode.", "HSE06's edges on r²SCAN+rVV10's line-up": 1.29}, {"member": "Mo(110)", "note": "Its cell has 83 Å², with an electrode strained by up to 4%.", "HSE06's edges on r²SCAN+rVV10's line-up": 1.36}, {"member": "Pt(111)", "note": "Its cell has 28 Å², with an electrode strained by up to 2%.", "HSE06's edges on r²SCAN+rVV10's line-up": 2.22}, {"member": "Ru(0001)", "note": "Its cell has 83 Å², with an electrode strained by up to 1%.", "HSE06's edges on r²SCAN+rVV10's line-up": 1.77}, {"member": "Ti-ended TiN(111)", "note": "Its cell has 28 Å², with an electrode strained by up to 6%.", "HSE06's edges on r²SCAN+rVV10's line-up": 1.04}, {"member": "W(110)", "note": "Its cell has 83 Å², with an electrode strained by up to 5%.", "HSE06's edges on r²SCAN+rVV10's line-up": 1.3}]}, {"quantity": "the electron barrier at the top electrode, with the polarisation pointing away from it, in eV", "methods_and_checks": ["Each is a shorted, periodic stack at 0 K, relaxed in r²SCAN+rVV10 in VASP from one domain, with interfaces that the learned potential PET-MAD proposed. The other methods are single points on that structure. The electrodes are strained onto the film, by amounts and in cells that can differ between members. An alloy is one ordered arrangement. A stack with an electrode of pure Fe, Co or Ni has collinear spin, and any other has no spin, even if it's magnetic. A barrier is the distance from the Fermi level to the film's band edge, extrapolated to its outermost cations along the straight line of the electrostatic potential at its middle's atoms, whose slope is the field. In a polar (001) fluorite that line is fitted with a tail from each face, which falls to 31% a plane, so its field is the one that the middle would have without the faces' distortions. These ideal interfaces miss our marks against measured ones, which are rough, oxidised and full of defects. Our 52 barriers with HSE06's edges are a mean of 0.6 eV (28%) off, counting three that we couldn't calculate as wholly wrong, and their changes between electrodes 0.47 eV (94%), with 71% of signs right. In GaN the Fermi level always came out too near the valence band, by up to 1.2 eV. In our own tests, HSE06 in the whole stack differed from its edges alone by a mean of 0.15 eV, and by up to 0.7 (25%). An electrode twice as thick moved two stacks' barriers by up to 0.07 eV (3%), and Quantum ESPRESSO matched VASP's PBEsol barriers to a mean of 0.01 eV (under 1%). Faces of nearly the same energy can have very different barriers, and the search can miss a lower one. Between HfO₂, Hf₀.₅Zr₀.₅O₂ and ZrO₂ on one electrode, beyond the usual shift between those films, 30% of the barriers differed by over 0.25 eV (14% of their mean), and the worst by 2.5 eV, which can reverse the change on switching. So such a difference may come from the face that was found, and not from the film or electrode."], "members": [{"member": "Al(111)", "note": "Its cell has 28 Å², with an electrode strained by up to 1%. It has doubts on a distorted electrode.", "r²SCAN+rVV10": 0.95, "PBEsol": 0.72, "LDA": 0.67, "RPBE": 0.83, "TASK": 1.26}, {"member": "Mo(110)", "note": "Its cell has 83 Å², with an electrode strained by up to 4%.", "r²SCAN+rVV10": 1.02, "PBEsol": 0.8, "LDA": 0.76, "RPBE": 0.89, "TASK": 1.35}, {"member": "Pt(111)", "note": "Its cell has 28 Å², with an electrode strained by up to 2%.", "r²SCAN+rVV10": 1.88, "PBEsol": 1.56, "LDA": 1.53, "RPBE": 1.67, "TASK": 2.37}, {"member": "Ru(0001)", "note": "Its cell has 83 Å², with an electrode strained by up to 1%.", "r²SCAN+rVV10": 1.43, "PBEsol": 1.15, "LDA": 1.11, "RPBE": 1.25, "TASK": 1.83}, {"member": "Ti-ended TiN(111)", "note": "Its cell has 28 Å², with an electrode strained by up to 6%.", "r²SCAN+rVV10": 0.7, "PBEsol": 0.53, "LDA": 0.5, "RPBE": 0.61, "TASK": 0.95}, {"member": "W(110)", "note": "Its cell has 83 Å², with an electrode strained by up to 5%.", "r²SCAN+rVV10": 0.97, "PBEsol": 0.75, "LDA": 0.71, "RPBE": 0.83, "TASK": 1.3}], "agreement": {"margin": 0.05, "all methods": {"on_each_member's_sign": {"agree": 6, "disagree": 0}, "on_each_pair's_order": {"agree": 13, "disagree": 0, "too_close_to_tell": 2}}, "PBEsol against r²SCAN+rVV10": {"on_each_member's_sign": {"agree": 6, "disagree": 0}, "on_each_pair's_order": {"agree": 13, "disagree": 0, "too_close_to_tell": 2}, "mean_difference": -0.24, "mean_absolute_difference_as_percent_of_the_mean_size": 20.7, "mean_absolute_difference_in_changes_between_members_as_percent_of_their_mean_size": 12.7}, "LDA against r²SCAN+rVV10": {"on_each_member's_sign": {"agree": 6, "disagree": 0}, "on_each_pair's_order": {"agree": 13, "disagree": 0, "too_close_to_tell": 2}, "mean_difference": -0.278, "mean_absolute_difference_as_percent_of_the_mean_size": 24.0, "mean_absolute_difference_in_changes_between_members_as_percent_of_their_mean_size": 12.9}, "RPBE against r²SCAN+rVV10": {"on_each_member's_sign": {"agree": 6, "disagree": 0}, "on_each_pair's_order": {"agree": 13, "disagree": 0, "too_close_to_tell": 2}, "mean_difference": -0.145, "mean_absolute_difference_as_percent_of_the_mean_size": 12.5, "mean_absolute_difference_in_changes_between_members_as_percent_of_their_mean_size": 10.7}, "TASK against r²SCAN+rVV10": {"on_each_member's_sign": {"agree": 6, "disagree": 0}, "on_each_pair's_order": {"agree": 13, "disagree": 0, "too_close_to_tell": 2}, "mean_difference": 0.352, "mean_absolute_difference_as_percent_of_the_mean_size": 30.4, "mean_absolute_difference_in_changes_between_members_as_percent_of_their_mean_size": 19.9}}}, {"quantity": "the upward polarisation in the film's middle, as a share of the bulk's at the same strain, after relaxing from the upward state", "methods_and_checks": ["Each is a shorted, periodic stack at 0 K, relaxed in r²SCAN+rVV10 in VASP from one domain, with interfaces that the learned potential PET-MAD proposed. The other methods are single points on that structure. The electrodes are strained onto the film, by amounts and in cells that can differ between members. An alloy is one ordered arrangement. A stack with an electrode of pure Fe, Co or Ni has collinear spin, and any other has no spin, even if it's magnetic. The barriers' changes on switching also miss our mark. Eight are a mean of 0.7 eV (130%) from measured ones, which is worse than guessing no change. SrRuO₃'s screening length on BaTiO₃ is 2.1 and 3.4 times two measured ones. An electrode twice as thick moved two stacks' changes by 0.05 eV (14 and 10%). Faces of nearly the same energy can have very different barriers, and the search can miss a lower one. Between HfO₂, Hf₀.₅Zr₀.₅O₂ and ZrO₂ on one electrode, beyond the usual shift between those films, 30% of the barriers differed by over 0.25 eV (14% of their mean), and the worst by 2.5 eV, which can reverse the change on switching. So such a difference may come from the face that was found, and not from the film or electrode."], "members": [{"member": "Al(111)", "note": "Its cell has 28 Å², with an electrode strained by up to 1%. It has doubts on a distorted electrode.", "r²SCAN+rVV10": 1.01}, {"member": "Mo(110)", "note": "Its cell has 83 Å², with an electrode strained by up to 4%.", "r²SCAN+rVV10": 1.02}, {"member": "Pt(111)", "note": "Its cell has 28 Å², with an electrode strained by up to 2%.", "r²SCAN+rVV10": 1.01}, {"member": "Ru(0001)", "note": "Its cell has 83 Å², with an electrode strained by up to 1%.", "r²SCAN+rVV10": 1.02}, {"member": "Ti-ended TiN(111)", "note": "Its cell has 28 Å², with an electrode strained by up to 6%.", "r²SCAN+rVV10": 1.05}, {"member": "W(110)", "note": "Its cell has 83 Å², with an electrode strained by up to 5%.", "r²SCAN+rVV10": 1.02}]}, {"quantity": "the top electrode's electron barrier with the polarisation pointing away from it, less that with it pointing towards it, in eV", "methods_and_checks": ["Each is a shorted, periodic stack at 0 K, relaxed in r²SCAN+rVV10 in VASP from one domain, with interfaces that the learned potential PET-MAD proposed. The other methods are single points on that structure. The electrodes are strained onto the film, by amounts and in cells that can differ between members. An alloy is one ordered arrangement. A stack with an electrode of pure Fe, Co or Ni has collinear spin, and any other has no spin, even if it's magnetic. A barrier is the distance from the Fermi level to the film's band edge, extrapolated to its outermost cations along the straight line of the electrostatic potential at its middle's atoms, whose slope is the field. In a polar (001) fluorite that line is fitted with a tail from each face, which falls to 31% a plane, so its field is the one that the middle would have without the faces' distortions. A cubic electrode on a perovskite starts from one registry in both polarities, and otherwise each polarity has its own lowest interfaces. A change in their bonding can outweigh the imperfect screening, and reverse the sign. The barriers' changes on switching also miss our mark. Eight are a mean of 0.7 eV (130%) from measured ones, which is worse than guessing no change. SrRuO₃'s screening length on BaTiO₃ is 2.1 and 3.4 times two measured ones. An electrode twice as thick moved two stacks' changes by 0.05 eV (14 and 10%). Faces of nearly the same energy can have very different barriers, and the search can miss a lower one. Between HfO₂, Hf₀.₅Zr₀.₅O₂ and ZrO₂ on one electrode, beyond the usual shift between those films, 30% of the barriers differed by over 0.25 eV (14% of their mean), and the worst by 2.5 eV, which can reverse the change on switching. So such a difference may come from the face that was found, and not from the film or electrode."], "members": [{"member": "Al(111)", "note": "Its cell has 28 Å², with an electrode strained by up to 1%. It has doubts on a distorted electrode.", "r²SCAN+rVV10": -0.17, "PBEsol": -0.13, "LDA": -0.12, "RPBE": -0.15, "TASK": -0.21}, {"member": "Mo(110)", "note": "Its cell has 83 Å², with an electrode strained by up to 4%.", "r²SCAN+rVV10": -0.41, "PBEsol": -0.36, "LDA": -0.35, "RPBE": -0.38, "TASK": -0.44}, {"member": "Pt(111)", "note": "Its cell has 28 Å², with an electrode strained by up to 2%.", "r²SCAN+rVV10": -0.32, "PBEsol": -0.3, "LDA": -0.28, "RPBE": -0.3, "TASK": -0.34}, {"member": "Ru(0001)", "note": "Its cell has 83 Å², with an electrode strained by up to 1%.", "r²SCAN+rVV10": -0.32, "PBEsol": -0.32, "LDA": -0.31, "RPBE": -0.32, "TASK": -0.33}, {"member": "Ti-ended TiN(111)", "note": "Its cell has 28 Å², with an electrode strained by up to 6%.", "r²SCAN+rVV10": -1.09, "PBEsol": -0.97, "LDA": -0.95, "RPBE": -1.01, "TASK": -1.18}, {"member": "W(110)", "note": "Its cell has 83 Å², with an electrode strained by up to 5%.", "r²SCAN+rVV10": -0.52, "PBEsol": -0.47, "LDA": -0.46, "RPBE": -0.5, "TASK": -0.56}], "agreement": {"margin": 0.05, "all methods": {"on_each_member's_sign": {"agree": 6, "disagree": 0}, "on_each_pair's_order": {"agree": 13, "disagree": 0, "too_close_to_tell": 2}}, "PBEsol against r²SCAN+rVV10": {"on_each_member's_sign": {"agree": 6, "disagree": 0}, "on_each_pair's_order": {"agree": 13, "disagree": 0, "too_close_to_tell": 2}, "mean_difference": 0.0467, "mean_absolute_difference_as_percent_of_the_mean_size": 9.9, "mean_absolute_difference_in_changes_between_members_as_percent_of_their_mean_size": 13.2}, "LDA against r²SCAN+rVV10": {"on_each_member's_sign": {"agree": 6, "disagree": 0}, "on_each_pair's_order": {"agree": 13, "disagree": 0, "too_close_to_tell": 2}, "mean_difference": 0.06, "mean_absolute_difference_as_percent_of_the_mean_size": 12.7, "mean_absolute_difference_in_changes_between_members_as_percent_of_their_mean_size": 13.6}, "RPBE against r²SCAN+rVV10": {"on_each_member's_sign": {"agree": 6, "disagree": 0}, "on_each_pair's_order": {"agree": 14, "disagree": 0, "too_close_to_tell": 1}, "mean_difference": 0.0283, "mean_absolute_difference_as_percent_of_the_mean_size": 6.0, "mean_absolute_difference_in_changes_between_members_as_percent_of_their_mean_size": 8.1}, "TASK against r²SCAN+rVV10": {"on_each_member's_sign": {"agree": 6, "disagree": 0}, "on_each_pair's_order": {"agree": 14, "disagree": 0, "too_close_to_tell": 1}, "mean_difference": -0.0383, "mean_absolute_difference_as_percent_of_the_mean_size": 8.1, "mean_absolute_difference_in_changes_between_members_as_percent_of_their_mean_size": 8.9}}}, {"quantity": "the top electrode's effective screening length, in Å", "methods_and_checks": ["Each is a shorted, periodic stack at 0 K, relaxed in r²SCAN+rVV10 in VASP from one domain, with interfaces that the learned potential PET-MAD proposed. The other methods are single points on that structure. The electrodes are strained onto the film, by amounts and in cells that can differ between members. An alloy is one ordered arrangement. A stack with an electrode of pure Fe, Co or Ni has collinear spin, and any other has no spin, even if it's magnetic. A barrier is the distance from the Fermi level to the film's band edge, extrapolated to its outermost cations along the straight line of the electrostatic potential at its middle's atoms, whose slope is the field. In a polar (001) fluorite that line is fitted with a tail from each face, which falls to 31% a plane, so its field is the one that the middle would have without the faces' distortions. The effective screening length is ε₀ times the barrier's change on switching, over the displacement field's. A cubic electrode on a perovskite starts from one registry in both polarities, and otherwise each polarity has its own lowest interfaces. A change in their bonding can outweigh the imperfect screening, and reverse the sign. The barriers' changes on switching also miss our mark. Eight are a mean of 0.7 eV (130%) from measured ones, which is worse than guessing no change. SrRuO₃'s screening length on BaTiO₃ is 2.1 and 3.4 times two measured ones. An electrode twice as thick moved two stacks' changes by 0.05 eV (14 and 10%). Faces of nearly the same energy can have very different barriers, and the search can miss a lower one. Between HfO₂, Hf₀.₅Zr₀.₅O₂ and ZrO₂ on one electrode, beyond the usual shift between those films, 30% of the barriers differed by over 0.25 eV (14% of their mean), and the worst by 2.5 eV, which can reverse the change on switching. So such a difference may come from the face that was found, and not from the film or electrode."], "members": [{"member": "Al(111)", "note": "Its cell has 28 Å², with an electrode strained by up to 1%. It has doubts on a distorted electrode.", "r²SCAN+rVV10": -0.007}, {"member": "Mo(110)", "note": "Its cell has 83 Å², with an electrode strained by up to 4%.", "r²SCAN+rVV10": -0.016}, {"member": "Pt(111)", "note": "Its cell has 28 Å², with an electrode strained by up to 2%.", "r²SCAN+rVV10": -0.013}, {"member": "Ru(0001)", "note": "Its cell has 83 Å², with an electrode strained by up to 1%.", "r²SCAN+rVV10": -0.013}, {"member": "Ti-ended TiN(111)", "note": "Its cell has 28 Å², with an electrode strained by up to 6%.", "r²SCAN+rVV10": -0.042}, {"member": "W(110)", "note": "Its cell has 83 Å², with an electrode strained by up to 5%.", "r²SCAN+rVV10": -0.021}]}, {"quantity": "the field along the polarisation, in MV/cm", "methods_and_checks": ["Each is a shorted, periodic stack at 0 K, relaxed in r²SCAN+rVV10 in VASP from one domain, with interfaces that the learned potential PET-MAD proposed. The other methods are single points on that structure. The electrodes are strained onto the film, by amounts and in cells that can differ between members. An alloy is one ordered arrangement. A stack with an electrode of pure Fe, Co or Ni has collinear spin, and any other has no spin, even if it's magnetic. A barrier is the distance from the Fermi level to the film's band edge, extrapolated to its outermost cations along the straight line of the electrostatic potential at its middle's atoms, whose slope is the field. In a polar (001) fluorite that line is fitted with a tail from each face, which falls to 31% a plane, so its field is the one that the middle would have without the faces' distortions. A cubic electrode on a perovskite starts from one registry in both polarities, and otherwise each polarity has its own lowest interfaces. A change in their bonding can outweigh the imperfect screening, and reverse the sign. The barriers' changes on switching also miss our mark. Eight are a mean of 0.7 eV (130%) from measured ones, which is worse than guessing no change. SrRuO₃'s screening length on BaTiO₃ is 2.1 and 3.4 times two measured ones. An electrode twice as thick moved two stacks' changes by 0.05 eV (14 and 10%). Faces of nearly the same energy can have very different barriers, and the search can miss a lower one. Between HfO₂, Hf₀.₅Zr₀.₅O₂ and ZrO₂ on one electrode, beyond the usual shift between those films, 30% of the barriers differed by over 0.25 eV (14% of their mean), and the worst by 2.5 eV, which can reverse the change on switching. So such a difference may come from the face that was found, and not from the film or electrode."], "members": [{"member": "Al(111)", "note": "Its cell has 28 Å², with an electrode strained by up to 1%. It has doubts on a distorted electrode.", "r²SCAN+rVV10": 0.74, "PBEsol": 0.58, "LDA": 0.55, "RPBE": 0.65, "TASK": 0.92}, {"member": "Mo(110)", "note": "Its cell has 83 Å², with an electrode strained by up to 4%.", "r²SCAN+rVV10": 1.82, "PBEsol": 1.63, "LDA": 1.57, "RPBE": 1.71, "TASK": 1.98}, {"member": "Pt(111)", "note": "Its cell has 28 Å², with an electrode strained by up to 2%.", "r²SCAN+rVV10": 1.41, "PBEsol": 1.34, "LDA": 1.26, "RPBE": 1.32, "TASK": 1.5}, {"member": "Ru(0001)", "note": "Its cell has 83 Å², with an electrode strained by up to 1%.", "r²SCAN+rVV10": 1.44, "PBEsol": 1.41, "LDA": 1.37, "RPBE": 1.42, "TASK": 1.47}, {"member": "Ti-ended TiN(111)", "note": "Its cell has 28 Å², with an electrode strained by up to 6%.", "r²SCAN+rVV10": 4.86, "PBEsol": 4.34, "LDA": 4.24, "RPBE": 4.51, "TASK": 5.28}, {"member": "W(110)", "note": "Its cell has 83 Å², with an electrode strained by up to 5%.", "r²SCAN+rVV10": 2.33, "PBEsol": 2.11, "LDA": 2.03, "RPBE": 2.22, "TASK": 2.5}], "agreement": {"margin": 0.3, "all methods": {"on_each_member's_sign": {"agree": 6, "disagree": 0}, "on_each_pair's_order": {"agree": 12, "disagree": 0, "too_close_to_tell": 3}}, "PBEsol against r²SCAN+rVV10": {"on_each_member's_sign": {"agree": 6, "disagree": 0}, "on_each_pair's_order": {"agree": 12, "disagree": 0, "too_close_to_tell": 3}, "mean_difference": -0.198, "mean_absolute_difference_as_percent_of_the_mean_size": 9.4, "mean_absolute_difference_in_changes_between_members_as_percent_of_their_mean_size": 12.3}, "LDA against r²SCAN+rVV10": {"on_each_member's_sign": {"agree": 6, "disagree": 0}, "on_each_pair's_order": {"agree": 13, "disagree": 0, "too_close_to_tell": 2}, "mean_difference": -0.263, "mean_absolute_difference_as_percent_of_the_mean_size": 12.5, "mean_absolute_difference_in_changes_between_members_as_percent_of_their_mean_size": 13.7}, "RPBE against r²SCAN+rVV10": {"on_each_member's_sign": {"agree": 6, "disagree": 0}, "on_each_pair's_order": {"agree": 13, "disagree": 0, "too_close_to_tell": 2}, "mean_difference": -0.128, "mean_absolute_difference_as_percent_of_the_mean_size": 6.1, "mean_absolute_difference_in_changes_between_members_as_percent_of_their_mean_size": 7.3}, "TASK against r²SCAN+rVV10": {"on_each_member's_sign": {"agree": 6, "disagree": 0}, "on_each_pair's_order": {"agree": 14, "disagree": 0, "too_close_to_tell": 1}, "mean_difference": 0.175, "mean_absolute_difference_as_percent_of_the_mean_size": 8.3, "mean_absolute_difference_in_changes_between_members_as_percent_of_their_mean_size": 9.4}}}]}